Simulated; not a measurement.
{"film": "amorphous SnO₂", "gas": "H₂O", "bond": "Sn–O", "reaction": "Sn–O + H₂O → Sn–OH + H–O", "method": "Plane-wave PAW DFT in VASP 6.6.1, at Γ, in fixed periodic cells with one molecule and no spin. The learned potential PET-MAD, with D3(BJ), proposed paths from each bond's roomiest sides, chose the bonds that DFT repeats, and chose the optimiser's steps. r²SCAN+rVV10 converged every minimum and saddle on its own forces at 400 eV, and relaxed down both sides of each saddle. Vibrations, and the energies that an outcome or a doubt quotes, are also at those settings. The other energies are single points at those structures, at 600 eV and with harder PAW datasets for most non-metals, in r²SCAN+rVV10, r²SCAN, rev-vdW-DF2 and PBE0-D3(BJ), of which the last three may prefer other structures. The top and the products were also tried as a triplet and with opposed spins, in r²SCAN+rVV10.", "cells": "The film is modelled by 6 periodic cells, with no surface, which were chosen from 8 for a low energy and a wide gap. First the learned potential PET-MAD-S 1.6 quenched them from the melt at a median of about 60 K/ps, with springs to keep hot anions from pairing. r²SCAN, in an earlier build of our DFT code, then aged each by keeping whichever of over 100 local disturbances lowered it, and r²SCAN+rVV10 relaxed it to zero stress. This record uses 3 of them, with their atoms relaxed again in VASP.", "atoms_in_a_cell": {"O": 70, "Sn": 35}, "check_against_measurements": "These reactions missed our check against the literature, which is thin, and covers only H₂O and H₂ at Si–O, Ge–O, Si–Si and Si–N. With zero-point energies, r²SCAN+rVV10's lowest energies of reaction were 0.5 to 1.6 eV under four measured enthalpies, in silica, a sodium silicate and amorphous silicon, with one sign right. That mean error of 1.1 eV, or 530% of their size, misses both our first mark of 35% and the looser 0.3 eV that replaced it. Looking afterwards, we found each measured value between our lowest and typical ones, so these quickly made cells' most strained bonds are probably weaker than those that such measurements see. Only two of three measured orders were right, as H₂ came out harder to free from silicon than from its nitride. Two barriers met their mark of 25% on average, which says little: H₂'s release from silicon was 36% too high, and SiO₂'s typical barrier for H₂O matched a value that a model only extrapolates from the growth of cracks.", "known_errors": "In 14 such reactions of small molecules, all four functionals put the top too low against CCSD(T), by 0.16 to 0.23 eV on average (12 to 18%). So their agreement doesn't bound the error, and a rate may be 10³ to 10⁴ times too high at 25 °C, though tunnelling would raise the true one. Their energies of reaction were 0.03 to 0.05 eV off (4 to 8%). At 26 bonds in films, none of them a sulphide or selenide, our second DFT code agreed in r²SCAN+rVV10 to about 0.01 eV (1 to 2%). So did a 2×2×2 mesh, but for In₂O₃ and silicon's Si–Si, where it was 0.05 to 0.08 eV higher (3 to 13%). The search can miss the molecule's lowest pose near a bond, which leaves a barrier too low. The rest is by the learned potential. In a cell twice as wide, tops moved by 0.05 eV on average (3%) and products by 0.08 eV (13%), mostly down. The choice of random bonds leaves a typical value unsure by about 0.2 eV (11% of a top, and 27% of an energy of reaction), and a lowest value depends on these cells' few most strained bonds. The search is less sure in a film with a metal. In three of six such cases, twice the effort found a top or products 0.3 to 0.4 eV lower (about half the lowest values' mean size). It moved medians by up to 0.4 eV (45% of their mean size) for H₂O, and by up to 1.9 eV (160%) for HBr in Al₂O₃, so a large molecule's typical values in a dense film mean little.", "definitions": "The molecule H–Y splits across one of the film's bonds M–X, to give M–Y and X–H. Here M is Sn, X is O, and Y is the molecule's O. At a metal, Y usually ends among several cations, of which M is only one and needn't be the nearest, so a film's different bonds can give much the same products. Energies over the free gas include the strain of making room in a cell of fixed volume, which a surface would spare, and which can outweigh the bonds' own energies in a dense film or for a large molecule. The molecule reacts alone, inside the film. A second molecule, a surface, a charge or a radical can lower the barrier greatly. Other reactions, as where H goes to an atom that isn't bonded to M, weren't searched, and may be easier or end lower. These products too may lie lower once they have moved further apart. The top is the path's highest saddle, and the barrier counts from the lowest minimum found before it, which is usually the intact molecule near the bond or bound to M. Its way through the film to that minimum isn't included, and may be the slower step. The potential also proposed other forms of the molecule and of the products near the path's two ends, and the ways between those and the path weren't followed. The energy of reaction is that of the products' lowest form found. Where the film relaxed lower once the gas was taken away, energies count from that. Rates are for one bond, by harmonic transition-state theory, with no tunnelling or back reaction. Only the molecule, M, X and X's own H vibrate, none more softly than 60 cm⁻¹. A prefactor goes with the barrier as given, and so holds the zero-point term. The rate at 1 bar is the rate once there times the chance that a molecule is there, in equilibrium with an ideal gas, and free energies have each gas at 1 bar. The film needn't last at these temperatures.", "search": "The cells have 619 such bonds. The potential searched 24 at random, and 24 more whose tops or products were their cell's lowest in a quicker look at the rest. At the random ones it found a saddle at 7, other bonds reacting too or instead at 5, products that didn't last at 5, the molecule splitting at another bond first at 4, no path at 2 and the molecule falling apart once it was put there at 1. Those counts aren't DFT's. At each bond with a barrier the potential then tried eight more poses of the intact molecule, and any in which the film had moved far or settled was passed over. DFT relaxed the lowest if it looked likely to add at least 0.08 eV and a tenth to the barrier, beyond any lasting change of the film at the path's start. ", "summary_eV": {"the lowest top over the free gas": {"r²SCAN+rVV10": -0.77, "r²SCAN": -0.5, "rev-vdW-DF2": -0.32, "PBE0-D3(BJ)": -0.78, "note": "By the potential, the molecule splits at another bond first at 4 of 24 random bonds, so it may have easier ways to react. M and X stay bonded."}, "the barrier at the bond with the lowest top": {"r²SCAN+rVV10": 0.03, "r²SCAN": 0.03, "rev-vdW-DF2": 0.02, "PBE0-D3(BJ)": 0.05, "note": "By the potential, the molecule splits at another bond first at 4 of 24 random bonds, so it may have easier ways to react. M and X stay bonded."}, "the lowest energy of reaction": {"r²SCAN+rVV10": -1.64, "r²SCAN": -1.38, "rev-vdW-DF2": -1.15, "PBE0-D3(BJ)": -1.65, "note": "M and X stay bonded."}, "a typical top over the free gas": {"r²SCAN+rVV10": 1.87, "r²SCAN": 2.17, "rev-vdW-DF2": 2.09, "PBE0-D3(BJ)": 1.94, "note": "It's over 3 bonds. The potential found a path of this reaction's own at only 8 of 24 random bonds. M and X stay bonded at 2 of them. A doubt at one of them: With the gas taken from the path's start, the film relaxes to a form 0.40 eV over its first, so energies over the bare film may be too high by as much, and the barrier off by as much."}, "a typical barrier": {"note": "None is given at a metal, where it would mostly measure dragging a bound molecule from another cation to a crowded bond."}, "a typical energy of reaction": {"r²SCAN+rVV10": 0.68, "r²SCAN": 0.97, "rev-vdW-DF2": 1.05, "PBE0-D3(BJ)": 0.7, "note": "It's over 3 bonds. The potential found a path of this reaction's own at only 8 of 24 random bonds. M and X stay bonded at 2 of them. A doubt at one of them: With the gas taken from the path's start, the film relaxes to a form 0.40 eV over its first, so energies over the bare film may be too high by as much, and the barrier off by as much."}}, "methods_agree_on": {"the sign of the lowest energy of reaction": true, "the sign of a typical energy of reaction": true, "the order of the bonds' tops": true, "the order of their energies of reaction": false}, "bonds": [{"cell": 1, "atoms_M_and_X": [86, 1], "chosen_for": "low products", "outcome": "The path has one saddle. The products' lowest form is 0.81 eV under the path's own end. M and X stay bonded in the products.", "over_the_free_gas_and_the_bare_film_eV": {"before the top": {"r²SCAN+rVV10": -0.81, "r²SCAN": -0.54, "rev-vdW-DF2": -0.34, "PBE0-D3(BJ)": -0.83}, "top": {"r²SCAN+rVV10": -0.39, "r²SCAN": -0.13, "rev-vdW-DF2": 0.09, "PBE0-D3(BJ)": -0.44}, "products": {"r²SCAN+rVV10": -1.64, "r²SCAN": -1.38, "rev-vdW-DF2": -1.15, "PBE0-D3(BJ)": -1.65}}, "barrier_eV": {"r²SCAN+rVV10": 0.41, "r²SCAN": 0.41, "rev-vdW-DF2": 0.43, "PBE0-D3(BJ)": 0.39}, "r²SCAN+rVV10": {"zero-point_energies_to_add_eV": {"before the top": 0.11, "top": 0.02, "products": 0.13}, "top's_imaginary_wavenumber_with_the_rest_of_the_film_held_per_cm": 734, "bare_film": {"M's_neighbours_Å": "O 1.95, O 1.97, O 2.01, O 2.05, O 2.20", "X's_neighbours_Å": "Sn 1.95, Sn 1.97", "angles_at_X_from_M_degrees": [142], "distances_Å": {"M–X": 1.97}, "Bader_charges": {"M": 2.5, "X": -1.26}, "gap_at_Γ_eV": {"r²SCAN+rVV10": 1.26, "PBE0-D3(BJ)": 3.08}}, "before the top": {"distances_Å": {"M–X": 1.97, "M–Y": 2.45, "Y–H": 0.99, "X–H": 2.75}, "Bader_charges": {"M": 2.52, "X": -1.26, "Y": -1.32, "H": 0.68}, "Y's_neighbours_Å": "H 0.99, H 1.03, Sn 2.23, Sn 2.45", "other_bonds_changed": {"made": {"O–Sn": 1, "Sn–O(Y)": 1}}, "gap_at_Γ_eV": {"r²SCAN+rVV10": 1.36, "PBE0-D3(BJ)": 3.18}}, "top": {"distances_Å": {"M–X": 2.04, "M–Y": 2.5, "Y–H": 1.14, "X–H": 1.34}, "Bader_charges": {"M": 2.52, "X": -1.26, "Y": -1.3, "H": 0.64}, "other_bonds_changed": {"made": {"O–Sn": 1, "Sn–O(Y)": 1}}, "gap_at_Γ_eV": {"r²SCAN+rVV10": 1.38, "PBE0-D3(BJ)": 3.2}}, "products": {"distances_Å": {"M–X": 2.09, "M–Y": 2.13, "Y–H": 3.52, "X–H": 1.02}, "Bader_charges": {"M": 2.58, "X": -1.31, "Y": -1.31, "H": 0.65}, "Y's_neighbours_Å": "H 1.00, Sn 2.08, Sn 2.13", "other_bonds_changed": {"made": {"O–Sn": 1, "Sn–O(Y)": 1}}, "gap_at_Γ_eV": {"r²SCAN+rVV10": 1.27, "PBE0-D3(BJ)": 3.09}}, "atoms_about_M_at_the_top_Å": "Sn(M) 0.00 0.00 0.00; O 1.48 -1.15 0.47; O -1.13 -0.23 1.66; O(X) 0.22 2.02 -0.14; O -0.30 0.35 -2.03; O -1.42 -1.44 -0.61; H(H) -1.11 2.01 -0.31; O(Y) -1.99 1.37 -0.64; H -1.62 1.16 -1.54; O 0.40 2.86 2.42; Sn 1.12 3.62 0.65; O 1.99 2.35 -2.41; O -2.41 2.29 2.33; O -4.07 -0.41 -0.27; Sn -4.07 1.58 -0.74; O -0.85 4.40 0.88; O -3.33 3.43 -0.77", "rates": {"25 °C": {"log10_prefactor_per_s": 14.1, "log10_rate_once_there_per_s": 7.1, "log10_rate_at_1_bar_per_s": 7.1, "its_range_over_the_methods": [3.0, 7.6], "free_energy_of_reaction_eV": -1.05}, "400 °C": {"log10_prefactor_per_s": 13.4, "log10_rate_once_there_per_s": 10.3, "log10_rate_at_1_bar_per_s": 7.3, "its_range_over_the_methods": [3.6, 7.6], "free_energy_of_reaction_eV": -0.36}, "900 °C": {"log10_prefactor_per_s": 13.2, "log10_rate_once_there_per_s": 11.4, "log10_rate_at_1_bar_per_s": 6.1, "its_range_over_the_methods": [4.0, 6.3], "free_energy_of_reaction_eV": 0.52}}}}, {"cell": 1, "atoms_M_and_X": [86, 38], "chosen_for": "a low top", "outcome": "The path has one saddle. With the final settings and zero-point energies next to no barrier is left, so it has no rate. M and X stay bonded in the products.", "over_the_free_gas_and_the_bare_film_eV": {"before the top": {"r²SCAN+rVV10": -0.81, "r²SCAN": -0.54, "rev-vdW-DF2": -0.34, "PBE0-D3(BJ)": -0.83}, "top": {"r²SCAN+rVV10": -0.77, "r²SCAN": -0.5, "rev-vdW-DF2": -0.32, "PBE0-D3(BJ)": -0.78}, "products": {"r²SCAN+rVV10": -0.92, "r²SCAN": -0.64, "rev-vdW-DF2": -0.5, "PBE0-D3(BJ)": -0.88}}, "barrier_eV": {"r²SCAN+rVV10": 0.03, "r²SCAN": 0.03, "rev-vdW-DF2": 0.02, "PBE0-D3(BJ)": 0.05}, "r²SCAN+rVV10": {"zero-point_energies_to_add_eV": {"before the top": 0.11, "top": 0.03, "products": 0.12}, "top's_imaginary_wavenumber_with_the_rest_of_the_film_held_per_cm": 103, "bare_film": {"M's_neighbours_Å": "O 1.95, O 1.97, O 2.01, O 2.05, O 2.20", "X's_neighbours_Å": "Sn 2.05, Sn 2.06, Sn 2.07", "angles_at_X_from_M_degrees": [106, 126], "distances_Å": {"M–X": 2.05}, "Bader_charges": {"M": 2.5, "X": -1.26}, "gap_at_Γ_eV": {"r²SCAN+rVV10": 1.26, "PBE0-D3(BJ)": 3.08}}, "before the top": {"distances_Å": {"M–X": 2.17, "M–Y": 2.45, "Y–H": 1.03, "X–H": 1.53}, "Bader_charges": {"M": 2.52, "X": -1.28, "Y": -1.32, "H": 0.67}, "Y's_neighbours_Å": "H 0.99, H 1.03, Sn 2.23, Sn 2.45", "other_bonds_changed": {"made": {"O–Sn": 1, "Sn–O(Y)": 1}}, "gap_at_Γ_eV": {"r²SCAN+rVV10": 1.36, "PBE0-D3(BJ)": 3.18}}, "top": {"distances_Å": {"M–X": 2.23, "M–Y": 2.44, "Y–H": 1.16, "X–H": 1.26}, "Bader_charges": {"M": 2.51, "X": -1.28, "Y": -1.3, "H": 0.65}, "other_bonds_changed": {"made": {"O–Sn": 1, "Sn–O(Y)": 1}}, "gap_at_Γ_eV": {"r²SCAN+rVV10": 1.35, "PBE0-D3(BJ)": 3.18}}, "products": {"distances_Å": {"M–X": 2.29, "M–Y": 2.23, "Y–H": 1.91, "X–H": 0.98}, "Bader_charges": {"M": 2.53, "X": -1.31, "Y": -1.32, "H": 0.67}, "Y's_neighbours_Å": "H 1.00, Sn 2.11, Sn 2.23", "other_bonds_changed": {"made": {"O–Sn": 1, "Sn–O(Y)": 1}}, "gap_at_Γ_eV": {"r²SCAN+rVV10": 1.26, "PBE0-D3(BJ)": 3.09}}, "atoms_about_M_at_the_top_Å": "Sn(M) 0.00 0.00 0.00; O 1.40 -1.28 0.46; O 0.87 1.74 -0.31; O -1.14 -0.30 1.63; O -1.42 -1.44 -0.67; O(X) -0.53 0.48 -2.11; H(H) -1.37 1.16 -1.47; O(Y) -1.98 1.33 -0.50; H -1.75 2.19 -0.08; O 0.52 -2.24 -2.33; Sn -1.37 -1.33 -2.76; Sn 0.74 1.08 -3.63; O -2.45 2.20 2.25; O -4.08 -0.50 -0.37; O -0.33 -0.51 -4.39; Sn -4.11 1.50 -0.82; O -3.36 3.33 -0.99", "rates": {"25 °C": {"free_energy_of_reaction_eV": -0.35}, "400 °C": {"free_energy_of_reaction_eV": 0.29}, "900 °C": {"free_energy_of_reaction_eV": 1.12}}}}, {"cell": 1, "atoms_M_and_X": [95, 56], "chosen_for": "being typical", "outcome": "The path has one saddle. The barrier counts from another minimum of the molecule's, which lies 1.22 eV under the path's start. The molecule rests on another atom than M, and the barrier includes its move from there, where it may split more easily. The products' lowest form is 0.74 eV under the path's own end. M and X stay bonded in the products.", "over_the_free_gas_and_the_bare_film_eV": {"before the top": {"r²SCAN+rVV10": 0.1, "r²SCAN": 0.38, "rev-vdW-DF2": 0.49, "PBE0-D3(BJ)": 0.1}, "top": {"r²SCAN+rVV10": 1.4, "r²SCAN": 1.67, "rev-vdW-DF2": 1.85, "PBE0-D3(BJ)": 1.26}, "products": {"r²SCAN+rVV10": 0.41, "r²SCAN": 0.67, "rev-vdW-DF2": 0.95, "PBE0-D3(BJ)": 0.21}}, "barrier_eV": {"r²SCAN+rVV10": 1.3, "r²SCAN": 1.29, "rev-vdW-DF2": 1.36, "PBE0-D3(BJ)": 1.16}, "r²SCAN+rVV10": {"zero-point_energies_to_add_eV": {"before the top": 0.09, "top": 0.07, "products": 0.14}, "top's_imaginary_wavenumber_with_the_rest_of_the_film_held_per_cm": 144, "bare_film": {"M's_neighbours_Å": "O 2.04, O 2.05, O 2.07, O 2.09, O 2.09, O 2.17", "X's_neighbours_Å": "Sn 2.05, Sn 2.05, Sn 2.10", "angles_at_X_from_M_degrees": [102, 130], "distances_Å": {"M–X": 2.05}, "Bader_charges": {"M": 2.55, "X": -1.29}, "gap_at_Γ_eV": {"r²SCAN+rVV10": 1.26, "PBE0-D3(BJ)": 3.08}}, "before the top": {"distances_Å": {"M–X": 2.09, "M–Y": 4.27, "Y–H": 0.99, "X–H": 1.75}, "Bader_charges": {"M": 2.55, "X": -1.3, "Y": -1.31, "H": 0.64}, "Y's_neighbours_Å": "H 0.99, H 1.15, Sn 2.09", "other_bonds_changed": {"made": {"Sn–O(Y)": 1}}, "gap_at_Γ_eV": {"r²SCAN+rVV10": 1.15, "PBE0-D3(BJ)": 2.99}}, "top": {"distances_Å": {"M–X": 2.59, "M–Y": 2.55, "Y–H": 1.39, "X–H": 1.05}, "Bader_charges": {"M": 2.54, "X": -1.33, "Y": -1.32, "H": 0.67}, "other_bonds_changed": {"made": {"O–Sn": 3, "O–Sn(M)": 1, "Sn–O(Y)": 1}, "parted": {"O–Sn": 3}}, "gap_at_Γ_eV": {"r²SCAN+rVV10": 1.15, "PBE0-D3(BJ)": 2.94}}, "products": {"distances_Å": {"M–X": 2.28, "M–Y": 2.27, "Y–H": 2.18, "X–H": 1.0}, "Bader_charges": {"M": 2.59, "X": -1.31, "Y": -1.3, "H": 0.66}, "Y's_neighbours_Å": "H 0.98, Sn 2.26, Sn 2.27, Sn 2.28", "other_bonds_changed": {"made": {"O–Sn": 7, "O–Sn(M)": 1, "Sn–O(Y)": 2}, "parted": {"O–Sn": 6, "O–Sn(M)": 1}}, "gap_at_Γ_eV": {"r²SCAN+rVV10": 1.4, "PBE0-D3(BJ)": 3.21}}, "atoms_about_M_at_the_top_Å": "Sn(M) 0.00 0.00 0.00; O 0.83 0.78 -1.65; O -0.57 -1.00 1.67; O -1.29 -1.34 -0.81; O 1.73 0.08 1.41; O 1.49 -1.54 -0.64; O -2.04 0.98 -0.38; H -0.54 0.49 2.19; O(Y) -0.77 1.42 1.97; H(H) 0.19 2.19 1.31; O(X) 0.87 2.38 0.54; Sn 2.77 1.75 1.15; O -1.00 3.19 -1.34; Sn 0.63 4.14 -0.50; Sn -2.07 1.88 3.49; O -1.89 -0.12 4.07; O -2.60 3.20 1.90; O 3.38 3.19 -0.02; O 2.41 2.87 2.82; O -0.93 4.79 0.64; O -0.34 2.57 4.28; O 1.80 5.16 0.83", "rates": {"25 °C": {"log10_prefactor_per_s": 13.1, "log10_rate_once_there_per_s": -8.9, "log10_rate_at_1_bar_per_s": -19.9, "its_range_over_the_methods": [-27.5, -17.5], "free_energy_of_reaction_eV": 1.01}, "400 °C": {"log10_prefactor_per_s": 13.3, "log10_rate_once_there_per_s": 3.5, "log10_rate_at_1_bar_per_s": -6.5, "its_range_over_the_methods": [-9.8, -5.4], "free_energy_of_reaction_eV": 1.68}, "900 °C": {"log10_prefactor_per_s": 13.3, "log10_rate_once_there_per_s": 7.7, "log10_rate_at_1_bar_per_s": -1.7, "its_range_over_the_methods": [-3.7, -1.1], "free_energy_of_reaction_eV": 2.53}}}, "doubts": ["Some of these results are doubtful; see the notes after them."], "notes_on_the_results": {"doubts": ["With the gas taken from the path's start, the film relaxes to a form 0.40 eV over its first, so energies over the bare film may be too high by as much, and the barrier off by as much."]}}, {"cell": 2, "atoms_M_and_X": [81, 15], "chosen_for": "being typical", "outcome": "The path has one saddle. The barrier counts from another minimum of the molecule's, which lies 0.16 eV under the path's start. The molecule rests on another atom than M, and the barrier includes its move from there, where it may split more easily. With the rest of the film held, the reacting atoms have no unstable vibration at the top, so their softest stands in for it, and any rate is rougher.", "over_the_free_gas_and_the_bare_film_eV": {"before the top": {"r²SCAN+rVV10": 0.58, "r²SCAN": 0.89, "rev-vdW-DF2": 0.76, "PBE0-D3(BJ)": 0.72}, "top": {"r²SCAN+rVV10": 2.27, "r²SCAN": 2.59, "rev-vdW-DF2": 2.35, "PBE0-D3(BJ)": 2.48}, "products": {"r²SCAN+rVV10": 0.94, "r²SCAN": 1.24, "rev-vdW-DF2": 1.3, "PBE0-D3(BJ)": 0.97}}, "barrier_eV": {"r²SCAN+rVV10": 1.69, "r²SCAN": 1.69, "rev-vdW-DF2": 1.59, "PBE0-D3(BJ)": 1.76}, "r²SCAN+rVV10": {"zero-point_energies_to_add_eV": {"before the top": 0.13, "top": 0.08, "products": 0.16}, "bare_film": {"M's_neighbours_Å": "O 2.04, O 2.07, O 2.15, O 2.20, O 2.26, O 2.27, O 2.29", "X's_neighbours_Å": "Sn 2.04, Sn 2.09, Sn 2.15", "angles_at_X_from_M_degrees": [109, 133], "distances_Å": {"M–X": 2.04}, "Bader_charges": {"M": 2.57, "X": -1.26}, "gap_at_Γ_eV": {"r²SCAN+rVV10": 1.05, "PBE0-D3(BJ)": 2.87}}, "before the top": {"distances_Å": {"M–X": 2.07, "M–Y": 3.33, "Y–H": 1.02, "X–H": 2.85}, "Bader_charges": {"M": 2.54, "X": -1.25, "Y": -1.36, "H": 0.66}, "Y's_neighbours_Å": "H 1.00, H 1.02, Sn 2.12", "other_bonds_changed": {"made": {"O–Sn": 1, "Sn–O(Y)": 1}}, "gap_at_Γ_eV": {"r²SCAN+rVV10": 1.05, "PBE0-D3(BJ)": 2.86}}, "top": {"distances_Å": {"M–X": 2.83, "M–Y": 2.16, "Y–H": 1.26, "X–H": 1.1}, "Bader_charges": {"M": 2.54, "X": -1.26, "Y": -1.3, "H": 0.59}, "gap_at_Γ_eV": {"r²SCAN+rVV10": 1.05, "PBE0-D3(BJ)": 2.86}}, "products": {"distances_Å": {"M–X": 3.4, "M–Y": 2.03, "Y–H": 2.05, "X–H": 0.96}, "Bader_charges": {"M": 2.56, "X": -1.25, "Y": -1.3, "H": 0.6}, "Y's_neighbours_Å": "H 0.99, Sn 2.03, Sn 2.15", "other_bonds_changed": {"made": {"O(X)–Sn": 1, "O–Sn": 1, "Sn–O(Y)": 1}, "parted": {"O(X)–Sn": 1, "O–Sn": 1}}, "gap_at_Γ_eV": {"r²SCAN+rVV10": 0.95, "PBE0-D3(BJ)": 2.74}}, "atoms_about_M_at_the_top_Å": "Sn(M) 0.00 0.00 0.00; O -0.35 1.46 1.44; O -0.06 1.87 -1.03; O(Y) 0.21 -2.07 -0.56; O -1.84 -0.75 -0.87; O -0.71 -1.26 1.64; H(H) 1.16 -1.92 0.25; O 0.52 -0.22 -2.24; O 2.19 0.83 -0.07; H 0.75 -2.26 -1.37; O(X) 1.92 -1.80 1.05; Sn -1.24 -1.01 -2.81; Sn 0.48 -3.06 2.00; O 2.09 -2.44 -2.21; Sn 3.22 -2.78 -0.33; O 1.52 -4.13 0.28; O 0.98 -2.21 3.75; O -2.03 -3.98 -1.12; O 4.40 -1.45 0.99", "rates": {"25 °C": {"log10_prefactor_per_s": 13.4, "log10_rate_once_there_per_s": -15.1, "log10_rate_at_1_bar_per_s": -34.9, "its_range_over_the_methods": [-40.3, -34.9], "free_energy_of_reaction_eV": 1.56}, "400 °C": {"log10_prefactor_per_s": 13.1, "log10_rate_once_there_per_s": 0.5, "log10_rate_at_1_bar_per_s": -13.4, "its_range_over_the_methods": [-15.8, -13.4], "free_energy_of_reaction_eV": 2.23}, "900 °C": {"log10_prefactor_per_s": 13.0, "log10_rate_once_there_per_s": 5.8, "log10_rate_at_1_bar_per_s": -6.0, "its_range_over_the_methods": [-7.4, -6.0], "free_energy_of_reaction_eV": 3.08}}}}, {"cell": 2, "atoms_M_and_X": [87, 6], "chosen_for": "being typical", "outcome": "The path has one saddle. The barrier counts from another minimum of the molecule's, which lies 0.32 eV under the path's start. The products' lowest form is 0.57 eV under the path's own end. M and X stay bonded in the products.", "over_the_free_gas_and_the_bare_film_eV": {"before the top": {"r²SCAN+rVV10": 0.58, "r²SCAN": 0.89, "rev-vdW-DF2": 0.76, "PBE0-D3(BJ)": 0.72}, "top": {"r²SCAN+rVV10": 1.94, "r²SCAN": 2.25, "rev-vdW-DF2": 2.07, "PBE0-D3(BJ)": 2.08}, "products": {"r²SCAN+rVV10": 0.7, "r²SCAN": 1.02, "rev-vdW-DF2": 0.89, "PBE0-D3(BJ)": 0.9}}, "barrier_eV": {"r²SCAN+rVV10": 1.36, "r²SCAN": 1.36, "rev-vdW-DF2": 1.31, "PBE0-D3(BJ)": 1.36}, "r²SCAN+rVV10": {"zero-point_energies_to_add_eV": {"before the top": 0.13, "top": 0.12, "products": 0.15}, "top's_imaginary_wavenumber_with_the_rest_of_the_film_held_per_cm": 648, "bare_film": {"M's_neighbours_Å": "O 2.01, O 2.07, O 2.07, O 2.07, O 2.15, O 2.22, O 2.46", "X's_neighbours_Å": "Sn 2.06, Sn 2.13, Sn 2.22", "angles_at_X_from_M_degrees": [113, 139], "distances_Å": {"M–X": 2.22}, "Bader_charges": {"M": 2.58, "X": -1.29}, "gap_at_Γ_eV": {"r²SCAN+rVV10": 1.05, "PBE0-D3(BJ)": 2.87}}, "before the top": {"distances_Å": {"M–X": 2.6, "M–Y": 2.12, "Y–H": 1.0, "X–H": 3.44}, "Bader_charges": {"M": 2.59, "X": -1.29, "Y": -1.36, "H": 0.67}, "Y's_neighbours_Å": "H 1.00, H 1.02, Sn 2.12", "other_bonds_changed": {"made": {"O(X)–Sn": 1}}, "gap_at_Γ_eV": {"r²SCAN+rVV10": 1.05, "PBE0-D3(BJ)": 2.86}}, "top": {"distances_Å": {"M–X": 3.13, "M–Y": 2.07, "Y–H": 2.1, "X–H": 0.96}, "Bader_charges": {"M": 2.53, "X": -1.26, "Y": -1.3, "H": 0.59}, "gap_at_Γ_eV": {"r²SCAN+rVV10": 1.01, "PBE0-D3(BJ)": 2.82}}, "products": {"distances_Å": {"M–X": 2.24, "M–Y": 2.35, "Y–H": 3.34, "X–H": 0.98}, "Bader_charges": {"M": 2.6, "X": -1.29, "Y": -1.3, "H": 0.62}, "Y's_neighbours_Å": "H 0.98, Sn 2.24, Sn 2.35, Sn 2.54", "other_bonds_changed": {"made": {"O–Sn": 2, "Sn–O(Y)": 1}, "parted": {"O(X)–Sn": 1, "O–Sn": 2}}, "gap_at_Γ_eV": {"r²SCAN+rVV10": 1.05, "PBE0-D3(BJ)": 2.85}}, "atoms_about_M_at_the_top_Å": "Sn(M) 0.00 0.00 0.00; O 0.92 -1.50 0.97; O -1.20 -1.16 -1.13; O 1.42 1.10 1.00; O 0.62 0.17 -1.96; O(Y) -0.59 1.92 -0.52; O -1.14 0.69 1.66; H(H) -2.10 0.46 -0.42; H 0.14 2.17 -1.12; O -2.03 -1.80 1.20; O(X) -2.92 0.89 -0.65; Sn 0.06 2.26 2.27; Sn -3.07 -0.22 1.80; O 1.88 2.58 -1.78; Sn -2.51 1.03 -2.76; O 1.20 3.56 1.08; O -0.80 2.23 -3.11; Sn -3.45 2.86 -0.02; O -3.93 1.70 1.61; O -1.90 4.18 -0.30; Sn -1.41 4.00 -2.25; O -4.74 -0.93 0.50; O -4.14 -0.20 -2.57; O -3.31 2.90 -2.21; Sn -5.55 -0.11 -1.16; O -5.28 1.96 -0.82", "rates": {"25 °C": {"log10_prefactor_per_s": 12.9, "log10_rate_once_there_per_s": -10.0, "log10_rate_at_1_bar_per_s": -29.8, "its_range_over_the_methods": [-35.1, -29.8], "free_energy_of_reaction_eV": 1.31}, "400 °C": {"log10_prefactor_per_s": 13.2, "log10_rate_once_there_per_s": 3.1, "log10_rate_at_1_bar_per_s": -10.8, "its_range_over_the_methods": [-13.1, -10.8], "free_energy_of_reaction_eV": 1.96}, "900 °C": {"log10_prefactor_per_s": 13.4, "log10_rate_once_there_per_s": 7.6, "log10_rate_at_1_bar_per_s": -4.1, "its_range_over_the_methods": [-5.5, -4.1], "free_energy_of_reaction_eV": 2.8}}}}, {"cell": 2, "atoms_M_and_X": [95, 37], "chosen_for": "being typical", "no_result": "r²SCAN+rVV10 gave no result here. The search hadn't ended after 182 DFT calculations."}, {"cell": 3, "atoms_M_and_X": [74, 27], "chosen_for": "a low top", "outcome": "The path has one saddle. With the final settings and zero-point energies next to no barrier is left, so it has no rate. The products' lowest form is 0.59 eV under the path's own end. M and X stay bonded in the products.", "over_the_free_gas_and_the_bare_film_eV": {"before the top": {"r²SCAN+rVV10": -0.56, "r²SCAN": -0.29, "rev-vdW-DF2": -0.19, "PBE0-D3(BJ)": -0.55}, "top": {"r²SCAN+rVV10": -0.55, "r²SCAN": -0.28, "rev-vdW-DF2": -0.19, "PBE0-D3(BJ)": -0.52}, "products": {"r²SCAN+rVV10": -1.53, "r²SCAN": -1.25, "rev-vdW-DF2": -1.13, "PBE0-D3(BJ)": -1.46}}, "barrier_eV": {"r²SCAN+rVV10": 0.01, "r²SCAN": 0.01, "rev-vdW-DF2": 0.0, "PBE0-D3(BJ)": 0.03}, "r²SCAN+rVV10": {"zero-point_energies_to_add_eV": {"before the top": 0.08, "top": 0.03, "products": 0.13}, "top's_imaginary_wavenumber_with_the_rest_of_the_film_held_per_cm": 238, "bare_film": {"M's_neighbours_Å": "O 1.93, O 1.99, O 2.01, O 2.02, O 2.10", "X's_neighbours_Å": "Sn 1.93, Sn 2.00", "angles_at_X_from_M_degrees": [128], "distances_Å": {"M–X": 1.93}, "Bader_charges": {"M": 2.5, "X": -1.23}, "gap_at_Γ_eV": {"r²SCAN+rVV10": 1.21, "PBE0-D3(BJ)": 3.02}}, "before the top": {"distances_Å": {"M–X": 2.0, "M–Y": 2.11, "Y–H": 1.03, "X–H": 1.5}, "Bader_charges": {"M": 2.59, "X": -1.28, "Y": -1.34, "H": 0.65}, "Y's_neighbours_Å": "H 1.03, H 1.05, Sn 2.11, Sn 2.60", "gap_at_Γ_eV": {"r²SCAN+rVV10": 1.29, "PBE0-D3(BJ)": 3.11}}, "top": {"distances_Å": {"M–X": 2.02, "M–Y": 2.11, "Y–H": 1.09, "X–H": 1.35}, "Bader_charges": {"M": 2.58, "X": -1.27, "Y": -1.34, "H": 0.64}, "gap_at_Γ_eV": {"r²SCAN+rVV10": 1.29, "PBE0-D3(BJ)": 3.11}}, "products": {"distances_Å": {"M–X": 2.08, "M–Y": 2.05, "Y–H": 3.36, "X–H": 0.98}, "Bader_charges": {"M": 2.6, "X": -1.3, "Y": -1.33, "H": 0.66}, "Y's_neighbours_Å": "H 1.01, Sn 2.05, Sn 2.14", "other_bonds_changed": {"made": {"Sn–O(Y)": 1}}, "gap_at_Γ_eV": {"r²SCAN+rVV10": 1.19, "PBE0-D3(BJ)": 2.97}}, "atoms_about_M_at_the_top_Å": "Sn(M) 0.00 0.00 0.00; O -1.71 -0.37 0.92; O(X) 0.82 -1.69 -0.72; O 1.14 -0.01 1.67; O 1.59 1.06 -0.66; O(Y) -0.35 -0.28 -2.06; O -0.95 1.88 -0.29; H(H) 0.20 -1.20 -1.82; H -1.21 -0.45 -2.59; Sn 1.35 1.45 -2.72; O -0.97 -3.36 0.80; Sn 0.86 -3.58 -0.21; O 2.30 -2.97 1.10; O -0.49 1.89 -3.43; O 1.95 -0.37 -3.42; O -2.28 -0.60 -3.50; O -0.59 -4.09 -1.65; O 1.89 -4.04 -1.98", "rates": {"25 °C": {"free_energy_of_reaction_eV": -0.93}, "400 °C": {"free_energy_of_reaction_eV": -0.26}, "900 °C": {"free_energy_of_reaction_eV": 0.6}}}}], "run_times": ["r²SCAN+rVV10 relaxation of the film alone, in VASP, 3 runs (105 atoms): 371 to 529 s each on 16 vCPUs (AMD EPYC).", "a search for the reaction's paths with the learned potential PET-MAD and D3(BJ), 3 runs (108 atoms): 4,747 to 6,058 s each on 8 vCPUs (Intel Xeon).", "r²SCAN+rVV10 search for the saddle and its two sides, in VASP, with the learned potential PET-MAD choosing the steps, 7 runs (108 atoms): 2,020 to 28,956 s each on 16 vCPUs (AMD EPYC, Intel Xeon).", "r²SCAN+rVV10 relaxation of the products, in VASP, with the learned potential PET-MAD choosing the steps, 7 runs (108 atoms): 447 to 978 s each on 16 vCPUs (AMD EPYC).", "r²SCAN+rVV10 relaxation of the film once the gas is taken out, in VASP, with the learned potential PET-MAD choosing the steps, 7 runs (105 atoms): 659 to 1,454 s each on 16 vCPUs (AMD EPYC, Intel Xeon).", "a search for the molecule's other poses with the learned potential PET-MAD and D3(BJ), 6 runs (108 atoms): 78 to 181 s each on 4 vCPUs (AMD EPYC, Intel Xeon).", "single points in r²SCAN+rVV10, then rev-vdW-DF2, then r²SCAN, then PBE0-D3(BJ), in VASP, 22 runs (3 to 108 atoms): 158 to 11,076 s each on 16 vCPUs (AMD EPYC, Intel Xeon).", "r²SCAN+rVV10 vibrations of the reacting atoms, by finite differences, in VASP, 24 runs (105 to 108 atoms): 1,334 to 4,631 s each on 16 vCPUs (AMD EPYC, Intel Xeon).", "r²SCAN+rVV10 single points with no spin, opposed spins and as a triplet, in VASP, 12 runs (108 atoms): 1,406 to 3,117 s each on 16 vCPUs (AMD EPYC, Intel Xeon).", "r²SCAN+rVV10 relaxation of the intact molecule, in VASP, with the learned potential PET-MAD choosing the steps (108 atoms): 294 s on 16 vCPUs (AMD EPYC).", "r²SCAN+rVV10 relaxation and vibrations of the free gas, in VASP (3 atoms): 507 s on 16 vCPUs (Intel Xeon)."]}